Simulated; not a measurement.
{"formula": "Hf3Ti2Cu3", "space_group": "Immm", "property": "relaxed structure and formation energy", "method": {"name": "r²SCAN", "program": "dft", "known_error": "On alloys and other crystals with few anions or none in our tests, it missed measured formation enthalpies by 0.05 eV per atom and volumes by 1.5% on average. Its competing phases and elements may have used any of our builds. Put on one zero, their energies agreed within 0.13 meV per atom in nine of ten, but about one magnetic run in fifty ended in another state."}, "notes": ["A learned potential took the relaxation's first steps, and DFT finished it. No distortion of lower symmetry was looked for, except any that an order of spins or orbitals brings, so the crystal may be unstable against one.", "The values with spin–orbit coupling rest on a further run, with no atom moved and the spins started along c. All the others leave it out.", "The hull is built from a list of measured and predicted phases of these elements, in the same method. Most of those were relaxed by a learned potential and then loosely by DFT, which in a few left the potential's cell as it was.", "In our tests the cohesive energies of 22 transition metals missed by 0.4 eV per atom on average, and a compound carries its elements' errors in proportion.", "The states at the Fermi level are averaged over about 0.1 eV.", "A label such as Hf1 counts that element's sites, in the structure's order.", "The formation energy is relative to hcp Hf, ω-Ti (lower in r²SCAN than its usual form) and fcc Cu.", "Our list of phases has no other structure of this formula, so none was compared."], "caution": "Some of these results are doubtful; see the notes after them.", "structure": {"cell": {"a": 3.128, "b": 4.562, "c": 18.889}, "sites": [["Hf", "2a", 0, 0, 0], ["Hf", "4j", 0.5, 0, 0.3737], ["Ti", "4i", 0, 0, 0.2395], ["Cu", "2c", 0.5, 0.5, 0], ["Cu", "4j", 0.5, 0, 0.1253]], "relaxed_in": "r²SCAN", "before_relaxation": {"source": "a calculated one from the Alexandria database", "space_group": "Immm", "cell": {"a": 3.107, "b": 4.634, "c": 18.987}, "sites": [["Hf", "2a", 0, 0, 0], ["Hf", "4j", 0.5, 0, 0.3725], ["Ti", "4i", 0, 0, 0.239], ["Cu", "2c", 0.5, 0.5, 0], ["Cu", "4j", 0.5, 0, 0.1241]]}}, "values": {"formation_energy_eV_per_atom": -0.059, "energy_above_hull_meV_per_atom": 86, "cohesive_energy_eV_per_atom": 5.08, "band_gap_eV": 0.0, "states_at_fermi_level_per_eV_per_atom": 0.96, "unenhanced_sommerfeld_coefficient_mJ_per_K2_per_mol_of_atoms": 2.26, "density_g_per_cm3": 10.13, "volume_Å3_per_atom": 16.85, "magnetic_order": "antiferromagnetic", "kind_of_order_is_decided_in_this_method": true, "net_moment_μB_per_formula_unit": 0.0, "formation_energy_with_spin_orbit_eV_per_atom": -0.064, "band_gap_with_spin_orbit_eV": 0.0, "states_at_fermi_level_with_spin_orbit_per_eV_per_atom": 0.95, "dimensions_of_bonding": 3, "is_polar": false, "nearest_neighbours_Å": {"Ti–Cu": 2.67, "Hf–Cu": 2.77}, "neighbours": {"Hf1": "8 Cu (4 at 2.77 and 4 at 2.84 Å) and 6 Hf (2 at 3.13 and 4 at 3.30 Å)", "Hf2": "6 Cu (4 at 2.77 and 2 at 2.85 Å), 4 Ti (2 at 2.98 and 2 at 3.13 Å) and 4 Hf (2 at 3.13 and 2 at 3.30 Å)", "Ti": "2 Cu at 2.67 Å, 6 Ti (4 at 2.79 and 2 at 3.13 Å) and 4 Hf (2 at 2.98 and 2 at 3.13 Å)", "Cu1": "8 Hf (4 at 2.77 and 4 at 2.85 Å) and 6 Cu (2 at 3.13 and 4 at 3.29 Å)", "Cu2": "2 Ti at 2.67 Å, 6 Hf (4 at 2.77 and 2 at 2.84 Å) and 4 Cu (2 at 3.13 and 2 at 3.29 Å)"}, "lowest_mixture_of_other_formulas": [{"formula": "Hf2Cu", "space_group": "I4/mmm", "share_of_atoms": 0.462, "formation_energy_eV_per_atom": -0.153, "structure_is_from": "the Materials Project"}, {"formula": "Ti2Cu", "space_group": "I4/mmm", "share_of_atoms": 0.375, "formation_energy_eV_per_atom": -0.117, "structure_is_from": "the Materials Project"}, {"formula": "Hf7Cu10", "space_group": "Cmce", "share_of_atoms": 0.164, "formation_energy_eV_per_atom": -0.19, "structure_is_from": "the Materials Project"}], "energy_above_that_mixture_meV_per_atom": 86}, "notes_on_the_results": {"notes": ["Only some starts reach its moments, and DFT often gives such a metal moments that the real one lacks, so this one's may not be real.", "In its magnetic order, a distortion strains the crystal by up to 0.8% and shifts atoms by up to 0.03 Å, which is averaged out in the structure that is given."]}, "run_times": {"relaxation_and_ground_state": ["The learned potential PET-MAD, first guess at the structure, which DFT may not use (8 atoms): 12 s on 4 vCPUs (Intel Xeon).", "r²SCAN single point, 17 runs (8 atoms): from 17 s (64 k-points, spin-polarised) to 95 s (336 k-points, spin-polarised, light settings) on 4 vCPUs (Intel Xeon), summing to 13 min.", "r²SCAN single point, 7 runs: from 15 s (16 atoms, 200 k-points, light settings) to 3.0 min (16 atoms, 392 k-points, spin-polarised) on 16 vCPUs (Intel Xeon), summing to 8.0 min.", "r²SCAN relaxation, 5 runs: from 21 s (8 atoms, 640 k-points, 4 steps) to 64 s (16 atoms, 144 k-points, spin-polarised, 9 steps) on 16 vCPUs, summing to 3.5 min.", "r²SCAN single point with band energies (16 atoms, 392 k-points, bands at 254 k-points, spin-polarised): 4.7 min on 16 vCPUs (Intel Xeon).", "r²SCAN single point with density of states (16 atoms, 100 k-points, 800-point k-mesh for the density of states, spin-polarised): 68 s on 16 vCPUs (Intel Xeon).", "r²SCAN+SOC single point with density of states (16 atoms, 100 k-points, 800-point k-mesh for the density of states): 6.3 min on 16 vCPUs (Intel Xeon).", "Together these used 7.2 vCPU-hours."]}}